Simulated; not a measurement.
{"formula": "CrRh3Ga2", "space_group": "Cmmm", "property": "Bader charges", "method": {"name": "r²SCAN, with Bader's analysis of the density", "program": "our DFT code", "known_error": "In our tests on over 100 crystals, our DFT code's and VASP's mean charges of an element differed by 0.01 e in the median, and by about 0.3 e at most, in perchlorates, where our DFT code's match a calculation with all the electrons."}, "notes": ["Sites are numbered by element in the order of the structure's list, and are given only where an element's atoms differ by 0.05 e or more.", "A Bader charge is not an oxidation state: in a salt it's usually smaller, and in an alloy it also counts how the atoms share the space.", "Our own script averages the atoms' charges, and gives any maximum of the density on a bond between two like atoms of a non-metal or metalloid to those atoms.", "Electrons between the atoms, as in an electride, count as an atom's unless the density has a maximum there.", "The remaining notes are on the crystal's structure and ground state.", "r²SCAN puts the magnetic metals Cr, Fe and Co too low in energy beside many of their compounds, so one that has been made can seem unstable, most of all where that element is among its competing phases.", "r²SCAN can give a metal moments that are too large, or that the real one lacks, and can choose the wrong order."], "values": {"mean_charges_e": {"Cr": 0.93, "Rh": -0.72, "Ga": 0.62}, "charges_of_unlike_sites_e": {"Rh1": -0.68, "Rh2": -0.75, "Ga1": 0.57, "Ga2": 0.67, "Ga3": 0.62}, "mean_basin_volumes_Å3": {"Cr": 10.2, "Rh": 16.6, "Ga": 10.9}}, "structure": {"cell": {"a": 4.248, "b": 12.724, "c": 6.057}, "sites": [["Cr", "4i", 0, 0.1697, 0], ["Rh", "4k", 0, 0, 0.2544], ["Rh", "8n", 0, 0.3362, 0.2589], ["Ga", "2b", 0.5, 0, 0], ["Ga", "2c", 0.5, 0, 0.5], ["Ga", "4j", 0, 0.168, 0.5]], "relaxed_in": "r²SCAN", "starting_structure": "a calculated one from the Alexandria database"}, "ground_state": {"method": "r²SCAN", "program": "our DFT code", "energy_above_hull_meV_per_atom": 27, "magnetic_order": "antiferromagnetic"}, "notes_on_the_results": {"notes": ["The remaining notes are on the crystal's structure and ground state.", "The crystal lies 27 meV per atom above another structure of this formula, one built by analogy with a form of TmRh₃Ga₂, in space group P-3m1."]}, "run_times": {"this_property": ["Our DFT code, r²SCAN single point with Bader charges (12 atoms, 540 k-points, spin-polarised): 2.5 min on 16 vCPUs (Intel Xeon)."]}}